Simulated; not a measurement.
{"formula": "Pr(OH)3", "space_group": "P6_3/m", "property": "refractive index and optical absorption", "method": {"name": "r²SCAN by independent particles, moved to HSE06's gap, without excitons, local fields, phonons or spin–orbit coupling", "program": "our DFT code"}, "notes": ["The 4f electrons of Pr are held in the core, so every transition from or to them is missing, and the real crystal can absorb light below these onsets.", "The remaining notes are on the crystal's structure and ground state.", "Pr is calculated as trivalent, with its 4f electrons held in the core, so their moment and levels are left out. Its PAW file is pslibrary's, regenerated with an added f projector that was set by agreement with VASP.", "The gap in r²SCAN is usually too narrow, but the 4f levels that are left out, above all Pr's and Tb's, can really lie inside a wide gap, and make the real one narrower still."], "caution": "The crystal's structure or ground state is in some doubt; see the notes after the results.", "values": {"refractive_index_at_long_wavelengths": 1.74, "electronic_permittivity": 3.02, "refractive_index_at_589_nm": 1.76, "refractive_index_at_589_nm_by_polarisation": {"across c": 1.75, "along c": 1.78}, "birefringence_at_long_wavelengths": 0.022, "birefringence_at_589_nm": 0.026, "abbe_number": 55, "onset_of_direct_absorption_at_1_per_μm_eV": 5.45, "onset_above_band_gap_eV": 0.06, "onset_of_direct_absorption_at_10_per_μm_eV": 6.51, "direct_absorption_at_589_nm_per_μm": 0, "efficiency_of_an_ideal_solar_cell_0.5_μm_thick_by_direct_absorption_percent": 0.0}, "structure": {"cell": {"a": 6.494, "c": 3.773}, "sites": [["Pr", "2c", "1/3", "2/3", 0.25], ["O", "6h", 0.3921, 0.0819, 0.25], ["H", "6h", 0.2749, 0.1313, 0.25]], "relaxed_in": "r²SCAN", "starting_structure": "a calculated one from the Materials Project"}, "ground_state": {"method": "r²SCAN", "program": "our DFT code", "energy_above_hull_meV_per_atom": 0, "magnetic_order_without_4f_moments": "none"}, "notes_on_the_results": {"notes": ["Every transition is moved up by 1.12 eV, which makes the least direct gap 5.39 eV, as in HSE06. That is also its band gap.", "The transition across r²SCAN's least direct gap, at Γ, is allowed: its Kane energy 2|p|²/m is 1.55 eV, as a mean over polarisations (0.00 across c and 4.6 along c).", "Some polarisation reaches 1 per μm at 5.40 eV, and at 6.05 eV all of them do, a spread of 0.65 eV. By axis, it is first reached at 6.05 eV across c and 5.40 eV along c.", "Up to 12 eV, the mean ε₂, smoothed, has peaks of 0.60 at 6.9 eV and 5.8 at 10.9 eV.", "The onsets share the error of HSE06's gap. In our tests on crystals other than halides to which it gave 4 to 6 eV, HSE06 missed 14 measured band gaps by 0.4 eV on average, nearly always too narrow, and 28 edges of absorption by as much, either way.", "The remaining notes are on the crystal's structure and ground state.", "Learned potentials relaxed some other structures of this formula and put them higher, and DFT didn't calculate them, so one may still be lower."], "on_the_method": {"known_error": "We have no test with 4f electrons held in the core, and in our tests on 54 other crystals with direct gaps over 1.2 eV, it missed the refractive index measured below the gap by 3% on average."}}, "run_times": {"this_property": ["Our DFT code, HSE06 single point with band energies (14 atoms, 45 k-points, bands at 1 k-point): 16 s on 16 vCPUs (AMD EPYC).", "Our DFT code, r²SCAN single point with independent-particle optics, 2 runs (14 atoms, 200 k-points): 7 s (1 k-point for the optics, 32 empty bands) and 5.0 min (45 empty bands) on 4 vCPUs (AMD EPYC).", "Together these used 25 vCPU-minutes."]}}